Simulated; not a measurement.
{"formula": "LaRhAuGa2", "space_group": "P4/nmm", "property": "relaxed structure and formation energy", "method": {"name": "r²SCAN", "program": "dft", "known_error": "On alloys and other crystals with few anions or none in our tests, it missed measured formation enthalpies by 0.05 eV per atom and volumes by 1.5% on average. Its competing phases and elements may have used any of our builds. Put on one zero, their energies agreed within 0.13 meV per atom in nine of ten, but about one magnetic run in fifty ended in another state."}, "notes": ["A learned potential took the relaxation's first steps, and DFT finished it. No distortion of lower symmetry was looked for, except any that an order of spins or orbitals brings, so the crystal may be unstable against one.", "The values with spin–orbit coupling rest on a further run, with no atom moved. All the others leave it out.", "The hull is built from a list of measured and predicted phases of these elements, in the same method. Most of those were relaxed by a learned potential and then loosely by DFT, which in a few left the potential's cell as it was.", "In our tests the cohesive energies of 22 transition metals missed by 0.4 eV per atom on average, and a compound carries its elements' errors in proportion.", "The states at the Fermi level are averaged over about 0.1 eV.", "A label such as Ga1 counts that element's sites, in the structure's order.", "The formation energy is relative to double hcp La, fcc Rh, fcc Au and α-Ga.", "Our list of phases has no other structure of this formula, so none was compared."], "structure": {"origin_choice": 2, "cell": {"a": 4.434, "c": 10.139}, "sites": [["La", "2c", 0.25, 0.25, 0.2539], ["Rh", "2c", 0.25, 0.25, 0.6155], ["Au", "2a", 0.75, 0.25, 0], ["Ga", "2b", 0.75, 0.25, 0.5], ["Ga", "2c", 0.25, 0.25, 0.8571]], "relaxed_in": "r²SCAN", "before_relaxation": {"source": "a calculated one from the Open Quantum Materials Database", "space_group": "P4/nmm", "origin_choice": 2, "cell": {"a": 4.442, "c": 10.302}, "sites": [["La", "2c", 0.25, 0.25, 0.2552], ["Rh", "2c", 0.25, 0.25, 0.6185], ["Au", "2a", 0.75, 0.25, 0], ["Ga", "2b", 0.75, 0.25, 0.5], ["Ga", "2c", 0.25, 0.25, 0.8572]]}}, "values": {"formation_energy_eV_per_atom": -0.789, "energy_above_hull_meV_per_atom": 45, "cohesive_energy_eV_per_atom": 4.48, "band_gap_eV": 0.0, "states_at_fermi_level_per_eV_per_atom": 0.76, "unenhanced_sommerfeld_coefficient_mJ_per_K2_per_mol_of_atoms": 1.79, "density_g_per_cm3": 9.63, "volume_Å3_per_atom": 19.93, "magnetic_order": "none", "formation_energy_with_spin_orbit_eV_per_atom": -0.797, "band_gap_with_spin_orbit_eV": 0.0, "states_at_fermi_level_with_spin_orbit_per_eV_per_atom": 0.76, "dimensions_of_bonding": 3, "is_polar": false, "nearest_neighbours_Å": {"Rh–Ga": 2.45, "Au–Ga": 2.65, "La–Ga": 3.33}, "neighbours": {"La": "8 Ga (4 at 3.33 and 4 at 3.34 Å), 4 Au at 3.40 Å and 4 Rh at 3.40 Å", "Rh": "5 Ga (1 at 2.45 and 4 at 2.51 Å) and 4 La at 3.40 Å", "Au": "4 Ga at 2.65 Å, 4 Au at 3.14 Å and 4 La at 3.40 Å [distorted cuboctahedron]", "Ga1": "4 Rh at 2.51 Å, 4 Ga at 3.14 Å and 4 La at 3.34 Å", "Ga2": "1 Rh at 2.45 Å, 4 Au at 2.65 Å and 4 La at 3.33 Å"}, "shortest_distances_of_other_pairs_Å": {"Rh–Rh": 3.91}, "lowest_mixture_of_other_formulas": [{"formula": "LaAuGa", "space_group": "Imm2", "share_of_atoms": 0.6, "formation_energy_eV_per_atom": -0.905, "structure_is_from": "Alexandria"}, {"formula": "RhGa", "space_group": "Pm-3m", "share_of_atoms": 0.4, "formation_energy_eV_per_atom": -0.727, "structure_is_from": "the Materials Project"}], "energy_above_that_mixture_meV_per_atom": 45}, "notes_on_the_results": {"notes": ["No lower state came from starting with parallel or opposed spins."]}, "run_times": {"relaxation_and_ground_state": ["The learned potential PET-MAD, first guess at the structure, which DFT may not use (10 atoms): 11 s on 4 vCPUs (AMD EPYC).", "r²SCAN single point, 11 runs (10 atoms): from 10 s (196 k-points, light settings) to 25 s (192 k-points, spin-polarised, light settings) on 4 vCPUs (AMD EPYC), summing to 3.3 min.", "r²SCAN single point, 6 runs (20 atoms, spin-polarised, light settings): from 13 s (98 k-points) to 28 s (96 k-points) on 16 vCPUs (AMD EPYC), summing to 1.8 min.", "r²SCAN relaxation (10 atoms, 196 k-points, 5 steps): 10 s on 16 vCPUs (AMD EPYC).", "r²SCAN single point with band energies (10 atoms, 256 k-points, bands at 115 k-points): 11 s on 16 vCPUs (AMD EPYC).", "r²SCAN single point with density of states (10 atoms, 147 k-points, 1,176-point k-mesh for the density of states): 10 s on 16 vCPUs (AMD EPYC).", "r²SCAN+SOC single point with density of states (10 atoms, 147 k-points, 1,176-point k-mesh for the density of states): 29 s on 16 vCPUs (AMD EPYC).", "Together these used 58 vCPU-minutes."]}}